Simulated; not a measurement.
{"formula": "Zr4In", "space_group": "Imma", "property": "optical response and colour of a metal", "method": {"name": "r²SCAN", "program": "dft", "known_error": "In our tests on 21 metals, its reflectance near 633 nm missed the measured one by 4 percentage points in the median, but by 19 to 28 in copper, TiN and AuAl₂, and in an earlier test by 38 in VN."}, "notes": ["The spectrum is that of independent particles, without local fields or spin–orbit coupling. The free electrons' damping isn't calculated, but taken as 0.1 eV. The transitions between bands are smeared by 0.1 eV, and their lifetimes, which would smooth peaks and dips, are left out.", "A reflectance is a flat surface's at normal incidence, and the colour is that of its mirror reflection in daylight. They and ε are means over polarisations. The film is free-standing and has that mean ε, and the sunlight is AM1.5G. The sphere is far smaller than the wavelength, and a value for a range is a mean over photon energy. The dip is the lowest clear local minimum from 390 to 750 nm, and its place is only rough.", "The lowest plasmon is taken as the first energy at which ε₁ rises through zero with an ε₂ under 2, or under 5 if that zero is sharp. The strongest peak of energy loss can lie far higher. Over 8 eV ε₁ often grazes zero, so the plasmon can be many eV wide, and another zero could have counted. Its energy hasn't been tested against measurement."], "structure": {"cell": {"a": 4.892, "b": 6.202, "c": 14.805}, "sites": [["Zr", "4a", 0, 0, 0], ["Zr", "4e", 0, 0.25, 0.3982], ["Zr", "8h", 0, 0.003, 0.1994], ["In", "4e", 0, 0.25, 0.6088]], "relaxed_in": "r²SCAN", "starting_structure": "a calculated one from the Alexandria database"}, "values": {"unscreened_plasma_energy_of_free_electrons_eV": 2.3, "least_unscreened_plasma_energy_over_polarisations_eV": 1.88, "polarisation_of_plasmon_and_onset": "along a", "lowest_plasmon_eV": 15.76, "interband_onset_eV": null, "reflectance_percent": {"450 nm": 53, "550 nm": 54, "633 nm": 58, "650 nm": 57}, "permittivity_at_633_nm": {"ε1": -1.6, "ε2": 24}, "dip_in_reflectance": {"wavelength_nm": 390, "reflectance_percent": 50}, "interband_ε2": {"0.5 eV": 106, "0.75 eV": 59, "1 eV": 45, "1.25 eV": 34, "1.5 eV": 27, "2 eV": 23, "3 eV": 15, "5 eV": 7.6}, "plasmonic_quality_−ε1/ε2_at_633_nm": 0.07, "colour_CIELAB": {"L*": 79, "a*": 2, "b*": 2, "C*": 3}, "sunlight_absorbed_by_an_opaque_piece_percent": 40, "daylight_through_a_10_nm_film_percent": 22, "width_of_hyperbolic_range_eV": 0.0, "absorption_of_a_small_sphere_in_water_um2_per_um3": {"400 to 700 nm": 14, "700 to 1350 nm": 4.9}, "mean_interband_ε2_from_800_to_2500_nm": 49}, "ground_state": {"method": "r²SCAN", "program": "dft", "energy_above_hull_meV_per_atom": 112, "magnetic_order": "none"}, "notes_on_the_results": {"notes": ["The free electrons' plasma energy is 2.30 eV (2.5 along a, 2.4 along b and 1.9 along c). The plasmon is given for light polarised along a, where the crystal conducts best. That polarisation's ε₁ first rises through zero at 0.20 eV, but with an ε₂ of 273 that is too damped to count as a plasmon. The lowest zero that is sharp, or has little loss, is the plasmon at 15.76 eV.", "For light polarised along a, the ε₂ of the transitions between bands is already over 1 at 0.3 eV, the lowest energy that is looked at, so no onset is given. A clear window, in which it stays under 1 just above the plasmon, is looked for only where the plasmon lies under 5 eV.", "At 633 nm, by axis, ε is −4.4 + 24i along a, 2.1 + 22i along b and −2.5 + 26i along c. Depending on the polarisation, it reflects 60% along a, 53% along b and 60% along c, a contrast of 7 points.", "The absorption of a small sphere of it in water has no strong, clear peak between 0.5 and 5 eV, but rises to 71 μm² per μm³ by 5 eV. The sphere's plasmon needs ε₁ near −3.5 and a small ε₂.", "From 1.45 eV to 2.41 eV, ε₁ is negative for one polarisation and positive for another, and that is the widest of several such stretches. But to count as hyperbolic it has to be larger in size than ε₂ in both, and no such range is 0.05 eV wide. Within that stretch it comes nearest at 1.72 eV, where ε is −0.14 + 25i along a, 3.6 + 21i along b and −5.8 + 23i along c."]}, "run_times": {"this_property": ["r²SCAN single point with independent-particle optics (10 atoms, 320 k-points, 160-point k-mesh for the optics, 166 bands, k·p interpolation between the k-points): 2.9 min on 4 vCPUs (Intel Xeon)."]}}